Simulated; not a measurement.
{"formula": "SrLa2Te4", "space_group": "I-42d", "property": "large polarons", "method": {"name": "r²SCAN+rVV10, by Fröhlich's model and Feynman's solution of it, from the band masses, the Born charges and the vibrations at Γ, with the response to a field in r²SCAN", "program": "dft", "known_error": "In our tests on six simple semiconductors and halides, the electrons' coupling lay within 20% of the value that follows from measurements in five (listed by Devreese, arXiv:cond-mat/0004497) and was half of it in CuCl (whose measured phonon we took from memory), and holes, edges of d or f bands and compounds of Pb, Bi or Po weren't tested."}, "notes": ["Spin–orbit coupling is left out. Where an edge is made of the levels of Te, other than s levels, it can change that carrier's mass severalfold, and the other values change with the mass.", "Masses are in electron masses, at the polar phonons' energy from each band edge, and α is the Fröhlich coupling. The model leaves out short-range forces, which can trap a carrier whatever its α.", "Here k is in the reciprocal vectors of the cell that is given.", "The remaining notes are on the crystal's structure and ground state.", "The gap in r²SCAN+rVV10 is typically 20 to 30% too narrow, by our tests.", "With spin–orbit coupling a gap in r²SCAN+rVV10 is usually too narrow, so it needn't be nearer the real one than the gap without."], "values": {"electron_frohlich_coupling": 1.05, "electron_polaron_binding_meV": 21, "electron_polaron_mass_m_e": 0.61, "hole_frohlich_coupling": 1.44, "hole_polaron_binding_meV": 28, "hole_polaron_mass_m_e": 0.93, "mean_longitudinal_polar_phonon_meV": 19}, "structure": {"cell": {"a": 9.743, "c": 9.747}, "sites": [["Sr", "4a", 0, 0, 0], ["La", "8d", 0.3722, 0.25, 0.125], ["Te", "16e", 0.0759, 0.1741, 0.3049]], "relaxed_in": "r²SCAN+rVV10", "starting_structure": "a calculated one, made by putting other elements into a structure from the Materials Project or the Crystallography Open Database and relaxing it with the learned potential PET-OMat"}, "ground_state": {"method": "r²SCAN+rVV10", "program": "dft", "energy_above_hull_meV_per_atom": 0, "magnetic_order": "none"}, "notes_on_the_results": {"notes": ["ε∞ is 9.28 and ε₀ is 19.2, and 1/ε∞ − 1/ε₀, as a mean over directions, is 0.0555. The longitudinal polar modes that screen most lie between 16 and 20 meV.", "Electrons, at Γ: the conductivity mass is 0.51, and α uses ⟨√m⟩² = 0.50. Summed over the polar modes, α is 1.05, and with a mean phonon of 19 meV the length √(ħ/2mω) is 19.8 Å. The polaron is bound by 20.5 meV, and its mass is 0.61.", "Holes, at a point near k = (0, 0, 0.22): the conductivity mass is 0.70, and α uses ⟨√m⟩² = 0.95, over 2 bands. Summed over the polar modes, α is 1.44, and with a mean phonon of 19 meV the length √(ħ/2mω) is 14.5 Å. The polaron is bound by 28.3 meV, and its mass is 0.93. By direction and band, the masses run from about 0.19 to 3.8 or more, so one mass stands for them only roughly. The band is no ellipsoid, and by a rough estimate its warping could change the polaron's mass by a tenth to a fifth. Another valley at the zone-boundary point k = (0, 0, 1), 0.08 eV further from the gap, is left out.", "Each band within 0.12 eV of an edge is calculated out to 0.4 Å⁻¹ from it, and interpolated smoothly between the calculated directions. The conductivity mass is from the carriers' mean squared speed in those bands, by Boltzmann's weights. Their kT is set to two fifths of the phonons' energy, so that a parabolic band's current would be carried at that energy.", "For the coupling and the range of masses, a band is taken as a parabola in each direction, which understates α and the polaron's mass where it flattens further out. Where it doesn't reach the phonons' energy, the parabola is fitted where it comes nearest to that, and is rough. In the coupling, a split-off band counts by its Boltzmann factor at 300 K, or is left out if it's over 0.04 eV away and flat in some direction. A polaron's mass is the conductivity mass times the factor that Feynman's whole solution gives for the ellipsoid that best fits its band."]}, "run_times": {"this_property": ["r²SCAN+rVV10 finite-difference Γ-point phonons with their ground state (14 atoms, 32 k-points): 5.5 min on 4 vCPUs (Intel Xeon 6975P-C).", "r²SCAN DFPT permittivity and Born charges with their ground state (14 atoms, 32 k-points, further k-points of its own for the field's response): 77 s on 4 vCPUs (Intel Xeon 6975P-C).", "r²SCAN+rVV10 single point with band energies, 2 runs (14 atoms, 3×3×3 k-mesh): 17 s (bands at 49 k-points) and 26 s (bands at 50 k-points) on 16 vCPUs.", "r²SCAN+rVV10 single point with band energies, 3 runs (14 atoms, 3×3×3 k-mesh): from 22 s (bands at 4 k-points) to 35 s (bands at 1 k-point) on 4 vCPUs (Intel Xeon), summing to 84 s.", "r²SCAN+rVV10 single point with band energies (14 atoms, 3×3×3 k-mesh, bands at 169 k-points): 3.5 min on 4 vCPUs (Intel Xeon).", "Together these used 58 vCPU-minutes."]}}